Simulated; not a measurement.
{"formula": "La5SbSe4", "space_group": "Immm", "property": "orbital make-up of the electronic states", "method": {"name": "r²SCAN+rVV10, with Löwdin's projections of the states", "program": "our DFT code", "known_error": "In our tests on 61 crystals, our DFT code and VASP agreed within 0.05 eV on a centre and 1 point on a share nine times in ten, but another choice of orbitals often changes a share by 10 to 60% of itself, and typically moves a centre by 0.1 eV, or by 0.3 for an early metal's d and 0.7 for a metal's p."}, "notes": ["Our DFT code projects the states on free atoms' orbitals, made orthogonal by Löwdin's method, and our own script averages over energy, so counts and shares are approximate.", "A shell's centre is the mean energy of the middle 80% of its filled states, over all its element's atoms, and its marks are the means around their 10% and 90% points. Its count includes its share of the bonds, so a formally empty shell has one too.", "Energies are from the Fermi level, and states are counted down to −12 eV, or −17 for La 5d, Sb 5s, Sb 5p and Se 4p. A shell may have gaps between its marks, so its centre is a mean and needn't be a level. Weight in a distant band can pull a mark far out, and the centre too.", "Densities of states are of both spins, and are converged to about 5%, except beside narrow peaks and in dips. Those at the Fermi level are averaged over about 0.1 eV, so beside a steep edge they take in its tail.", "The rest of the states lies in shells that aren't named, such as most elements' outer s, or in no orbital, as between the atoms. Most metals' empty p shells aren't projected on, so their neighbours' counts and shares take in part of that weight.", "The d shell of La is wide enough to take in part of the neighbours' states, so its weight in the filled states and at the Fermi level can be too high.", "The f shell of La is empty in the free atom, so its count is mixed in from other states, and its weight in the filled states and at the Fermi level depends much on the projection.", "These states are calculated without spin–orbit coupling, which would split Sb 5p and Se 4p."], "structure": {"cell": {"a": 4.369, "b": 6.185, "c": 21.802}, "sites": [["La", "2a", 0, 0, 0], ["La", "4i", 0, 0, 0.1997], ["La", "4i", 0, 0, 0.3944], ["Sb", "2d", 0.5, 0, 0.5], ["Se", "4j", 0.5, 0, 0.1007], ["Se", "4j", 0.5, 0, 0.297]], "relaxed_in": "r²SCAN+rVV10", "starting_structure": "a calculated one from the Alexandria database"}, "values": {"filled_shells": {"La 5d": {"electrons_per_atom": 2.1, "centre_eV": null, "lower_mark_eV": null, "upper_mark_eV": -0.3}, "La 4f": {"electrons_per_atom": 0.2, "centre_eV": -2.18, "lower_mark_eV": -4.6, "upper_mark_eV": -0.1}, "Sb 5s": {"electrons_per_atom": 1.4, "centre_eV": -9.38, "lower_mark_eV": -9.6, "upper_mark_eV": -8.8}, "Sb 5p": {"electrons_per_atom": 3.6, "centre_eV": -2.55, "lower_mark_eV": -3.5, "upper_mark_eV": -1.8}, "Se 4p": {"electrons_per_atom": 4.5, "centre_eV": -4.39, "lower_mark_eV": -5.2, "upper_mark_eV": -3.7}}, "states_at_the_fermi_level_per_eV_per_atom": 0.56, "mean_states_per_eV_per_atom_in_ranges_from_the_fermi_level": {"−1.5 to 0 eV": 0.27, "−0.3 to 0 eV": 0.46, "0 to 0.3 eV": 0.62, "0 to 1.5 eV": 1.45}, "shares_at_the_fermi_level_percent": {"La 5d": 71, "La 4f": 17, "Se 4p": 4, "Sb 5p": 2, "the rest": 5}, "states_at_the_fermi_level_per_eV_per_atom_of_its_element": {"La 5d": 0.8, "La 4f": 0.19, "Sb 5s": 0.003, "Sb 5p": 0.11, "Se 4p": 0.063}}, "ground_state": {"method": "r²SCAN+rVV10", "program": "our DFT code", "energy_above_hull_meV_per_atom": 11, "magnetic_order": "none"}, "notes_on_the_results": {"notes": ["Part of La 5d lies far down, among the s bands, which pull its lower mark down to −8.7 eV, and can pull its centre too, which comes out at −3.16 eV, so neither is given as a value.", "Within 1.5 eV of the Fermi level the density of states, per eV and atom and averaged over about 0.1 eV, is highest (6.55) at the upper end of that range. Within 1.5 eV of the Fermi level it is lowest (0.042) at the lower end of that range."]}, "run_times": {"this_property": ["Our DFT code, r²SCAN+rVV10 single point with density of states (10 atoms, 8×8×8 k-mesh, 15×15×15 k-mesh for the density of states): 78 s on 16 vCPUs (AMD EPYC)."]}}